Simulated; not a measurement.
{"formula": "Ga4SnO8", "space_group": "C2/m", "property": "vacancy", "of": {"defect": "Ga vacancy", "site": ["Ga", "4i", 0.4649, 0, 0.2932], "charge": 0}, "method": {"name": "r²SCAN supercell, relaxed in a fixed cell", "program": "dft", "known_error": "In 25 pure metals the vacancy's energy was 0.3 eV from the measured one on average and up to 1.1 eV off, and five vacancies other than O's in compounds with a gap were 0.2 to 1.1 eV too low; no alloy or metallic compound was checked, and of magnetic compounds only two oxides, whose O vacancies were 0.3 and 0.9 eV too high."}, "notes": ["It is in a supercell of 104 atoms that repeats every 11.4 Å.", "In the compound the chemical potential of Ga is at most its element's, and wherever it is lower, the vacancy costs less by as much.", "Only the neutral defect was calculated, though in a crystal with a gap a charged one may cost less.", "An element's sites are numbered in the order in which the structure lists them.", "The values leave out spin–orbit coupling.", "The remaining notes are on the crystal's structure and ground state.", "The gap in r²SCAN is typically 20 to 30% too narrow, by our tests."], "structure": {"cell": {"a": 12.133, "b": 3.093, "c": 9.591, "beta": 123.43}, "sites": [["Ga", "4i", 0.2395, 0, 0.6335], ["Ga", "4i", 0.4649, 0, 0.2932], ["Sn", "2a", 0, 0, 0], ["O", "4i", 0.1037, 0, 0.6827], ["O", "4i", 0.172, 0, 0.2278], ["O", "4i", 0.3543, 0, 0.54], ["O", "4i", 0.4372, 0, 0.0834]], "relaxed_in": "r²SCAN", "starting_structure": "a calculated one from the Open Quantum Materials Database"}, "values": {"formation_energy_with_its_atom_put_in_its_element_eV": 9.89, "the_same_with_no_atom_moved_eV": 10.53, "element_as": "α-Ga (space group Cmce)", "change_of_net_moment_muB": 1.0}, "ground_state": {"method": "r²SCAN", "program": "dft", "energy_above_hull_meV_per_atom": 10, "magnetic_order": "none"}, "notes_on_the_results": {"notes": ["Of the sites that DFT relaxed, the cheapest is Ga2.", "Relaxing moves the nearest atoms: 4 O by between 0.63 Å inwards and 0.05 Å outwards. That counts only the distance from the site, and the whole move is up to 1.57 Å. The distances that shorten by 0.4 Å or more, to under 3.6 Å, are 1 O–O from 2.98 to 1.34 Å, 1 Ga–O from 3.30 to 2.59 Å, 1 Ga–O from 3.62 to 2.72 Å, 1 Ga–O from 4.52 to 2.97 Å, 1 Ga–O from 4.52 to 3.50 Å, 2 O–O from 2.94 to 2.47 Å and 2 more, which may include new bonds.", "The crystal's gap in r²SCAN is 2.91 eV, and the vacancy leaves 6.0 electrons in it, about 0.8 eV above the valence band, and 1.0 empty states in it, about 2.2 eV above the valence band. Further filled levels lie up to about 0.2 eV above the valence band.", "A learned potential (PET-OMat) gave DFT its first guesses. It also pushed the atoms around this vacancy to look for other minima, and the lowest that it reached in that way led DFT to the form that counts. Such a search can miss a still lower one. Eight further starting structures for DFT had a new bond between two of the vacancy's anions. Those gave no clearly lower form. Also relaxed: Ga1 from a pushed guess, 0.18 eV higher (its largest move is O's 1.12 Å, its shortest new contact is O–O at 1.32 Å and its highest filled level lies about 0.6 eV above the valence band); Ga2 from its first guess, 0.33 eV higher (its largest move is O's 0.23 Å); Ga1 from a starting structure with bonded anions, 0.54 eV higher (its largest move is O's 1.83 Å, its shortest new contact is O–O at 1.35 Å and its highest filled level lies about 0.8 eV above the valence band); Ga2 from a starting structure with bonded anions, 0.63 eV higher; Ga1 from a starting structure with bonded anions, 0.67 eV higher; Ga1 from its first guess, 0.70 eV higher; Ga1 from a starting structure with bonded anions, 1.17 eV higher."]}, "run_times": {"this_property": ["The learned potential PET-OMat, relaxations of a supercell with a vacancy (103 atoms, 2 defect positions): 82 s on 16 vCPUs (Intel Xeon).", "r²SCAN relaxation in a fixed cell, 27 runs (6 k-points): from 49 s (104 atoms, 5 steps) to 4.5 min (103 atoms, spin-polarised, 10 steps) on 16 vCPUs (AMD EPYC), summing to 54 min.", "r²SCAN single point, 31 runs (103 atoms, spin-polarised): from 54 s (6 k-points) to 2.3 min (16 k-points) on 16 vCPUs, summing to 37 min.", "r²SCAN single point, 2 runs (13 atoms): 5 s (48 k-points) and 65 s (128 k-points) on 4 vCPUs (AMD EPYC).", "Together these used 25 vCPU-hours.", "Its runs, timed or not, include those on the perfect crystal, but not any shared ones behind its element's energy."]}}